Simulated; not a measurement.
{"fragment": "I", "formula": "I", "covered_by": "I*, 7 in the cell, or 6.1 a nm²", "face": "NiSi₂(111)", "about": "Part of a network of reactions for the thermal atomic layer deposition of NiSi2 on itself. The slab was cut from the crystal at rev-vdW-DF2's lattice (a = 5.437 Å), and is 10.9 Å thick, with its lowest 50% of atoms held and Si outermost. In rev-vdW-DF2 it had the lowest surface energy of 18 endings of 9 low-index faces that aren't polar, each in its smallest cell, at chemical potentials midway between those of the film's equilibria with its two neighbouring solids. In rev-vdW-DF2's tests of this slab with Cl, CO and an adatom, a finer k-mesh than the energies' moved an energy of adsorption by up to 0.02 eV (2.5%), a wider cell (where the site was the same) by 0.009 eV (1.1%), and more held layers by 0.01 eV (1.2%), where the percentages are of those energies' mean size.", "method": "Plane-wave PAW DFT in our DFT code. rev-vdW-DF2 made the structures and vibrations, from starts that learned potentials proposed, and r²SCAN+rVV10, optB88-vdW and RPBE are single points on those structures. optB88-vdW is close kin to rev-vdW-DF2, so their agreement shows little. RPBE has no dispersion, so it binds large fragments too weakly, to the slab and to each other. A star marks what is adsorbed. Energies are electronic, with no zero-point energy unless they say so. PET-MAD ran with D3 dispersion. The slab is Ni36Si72, with its lowest 54 atoms held, in a cell of 1.15 nm² by 27.5 Å, with a dipole correction. Its k-mesh is 2×2 shifted for structures and 3×3 shifted for energies, which are extrapolated from a Gaussian smearing of 0.2 eV. Each energy had a search for lower electronic states. rev-vdW-DF2's also tested for a magnet, and the other methods have spin only where it found one. In a bond or a structure the slab's atoms are marked (s) and the layer's (l), and z is from the slab's highest atom under the layer alone. Atoms count as bonded within 1.22 times the sum of their covalent radii plus 0.1 Å, and hollows of different stacking aren't told apart. Wavenumbers are with the slab held still, so by the reduced mass the stretch of a bond to one of its atoms is too low, by up to about half where that atom is much the lighter. The layer is held still too, so the stretch of a heavy atom's bond to one of its light atoms can be several times too low. The layer's copies are spectators, and whatever the equation names is added to them. Every structure has that same count, which stay whole on the slab but are arranged anew, and its energy is taken against the layer alone, as its own search arranged it, which needn't be the lowest way. What is added can squeeze the spectators into the rest of a small cell, which can cost more than on a wide face at this coverage. Only a metal atom that is added, bare or in a complex, may bond to spectators, and not if one of its ligands is their like. Any other bond to one counts as another species, and so as another step. Whether such a layer would form, or last at a process's temperature, isn't tested here.", "the_layer_alone_in_rev-vdW-DF2": {"copies_by_their_bonds": {"I to 1 Si": 7}}, "known_errors": ["Against 9 binding energies of H, O and small molecules on Ru, Rh and Ir, derived from measurements, the mean absolute error was 0.33 eV (29% of the mean size) in rev-vdW-DF2, 0.49 (43%) in r²SCAN+rVV10, 0.33 (29%) in optB88-vdW and 0.29 (25%) in RPBE. In rev-vdW-DF2, all of them were too strong. RPBE's error is mostly that of NH₃ and two alkanes, which it binds too weakly or not at all. In rev-vdW-DF2, 7 differences between them of over 0.2 eV (0.61 on average) were 25% off, and 100% had the right sign. So rev-vdW-DF2 missed our pass mark (0.2 eV and 25%, with differences under 50% off and 85% right in sign). Trends between faces are barely tested. No measured case had a halogen, a precursor or a large ligand, or was on Mo or a compound.", "That check is of clean faces. Among spectators only two values were checked, water's binding among O on Ru and CO's barrier to burning among O on Rh (with 0.44 of a layer, against the measured 0.5), and the mean absolute error was 0.18 eV (20% of the mean size) in rev-vdW-DF2, 0.33 (37%) in r²SCAN+rVV10, 0.18 (21%) in optB88-vdW and 0.27 (30%) in RPBE. These are too few for a pass.", "A lower arrangement may exist. A fragment that is no step's reactant has seldom had such a start.", "Of 161 random states and tops on covered faces, a search twice as long from another seed found one lower by over 0.1 eV for 29 (18%), by 1.12 eV at most, and only a higher one for 25. It found one for 1 of the 2 that had none.", "In 14 random cases with no spin in the narrower cells, VASP's r²SCAN+rVV10 gave the saddles' heights over their two ends within 0.008 eV of this program's on average (1.0% of their mean size), and 0.04 eV at worst."], "search": "The learned potential PET-MAD relaxed 65 starts, and then 32 changes to the lowest. Some were set aside, as it bonded to a spectator (7 starts). Another learned potential relaxed the lowest again. DFT relaxed 2 of the proposed structures.", "reaction": "I(g) → I*", "its_energy_eV": {"covered": {"rev-vdW-DF2": -1.97, "r²SCAN+rVV10": -2.1, "optB88-vdW": -1.96, "RPBE": -1.15, "range": "0.95 eV, 53% of their mean size (0.14 eV without RPBE)", "signs": "agree"}, "clean": {"rev-vdW-DF2": -2.51, "r²SCAN+rVV10": -2.59, "optB88-vdW": -2.53, "RPBE": -2.07}}, "rise_from_the_clean_face_eV": {"rev-vdW-DF2": 0.55, "r²SCAN+rVV10": 0.49, "optB88-vdW": 0.57, "RPBE": 0.92, "range": "0.43 eV, 68% of their mean size (0.08 eV without RPBE)", "signs": "agree"}, "in_rev-vdW-DF2": {"bonded": "I to 1 Si", "bonded_on_the_clean_face": "I to 1 Si", "bonds_to_the_slab_Å": {"I1–Si(s)": [2.47]}, "bader_charge_e": -0.39, "work_function_eV": {"the_layer_alone": 5.1, "with_it": 4.98}, "to_the_nearest_spectators_Å": ["I1–I(l) 3.77", "I1–I(l) 3.78", "I1–I(l) 3.88"], "structure_Å": "I1 0.00 0.00 2.44; Si(s) -0.04 -0.06 -0.03; I(l) 3.77 0.00 2.45; I(l) -1.89 3.28 2.45; I(l) -3.88 -0.06 2.44"}, "run_times": ["a search for a fragment's layers with the learned potential PET-MAD (119 atoms): 1,634 s on 16 vCPUs (AMD EPYC).", "anneals by molecular dynamics, and relaxations with a learned potential, and not DFT, 2 runs (115 to 116 atoms): 94 to 102 s each on one shared H100.", "relaxations with a learned potential, and not DFT, 3 runs (115 to 116 atoms): 1 s each on one shared H100.", "rev-vdW-DF2 relaxation of a slab in our DFT code, 7 runs (115 to 116 atoms): 29 to 158 s each on 16 vCPUs (AMD EPYC, Intel Xeon).", "rev-vdW-DF2 single point on a slab in our DFT code, with a search for lower electronic states, 4 runs (115 to 116 atoms): 27 to 636 s each on 16 vCPUs (AMD EPYC, Intel Xeon).", "a search for a fragment's poses with the learned potential PET-MAD (109 atoms): 81 s on 16 vCPUs (Intel Xeon).", "a search for a fragment's poses among spectators with the learned potential PET-MAD (116 atoms): 221 s on 16 vCPUs (AMD EPYC).", "r²SCAN+rVV10 single point on a slab in our DFT code, with a search for lower electronic states, 2 runs (115 to 116 atoms): 159 to 217 s each on 16 vCPUs (AMD EPYC).", "optB88-vdW single point on a slab in our DFT code, with a search for lower electronic states, 2 runs (115 to 116 atoms): 80 to 91 s each on 16 vCPUs (AMD EPYC, Intel Xeon).", "RPBE single point on a slab in our DFT code, with a search for lower electronic states, 2 runs (115 to 116 atoms): 75 to 80 s each on 16 vCPUs (AMD EPYC, Intel Xeon).", "rev-vdW-DF2 force constants of an adsorbate by finite differences in our DFT code (116 atoms): 198 s on 16 vCPUs (Intel Xeon)."]}